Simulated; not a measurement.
{"formula": "Cu8TeS5", "space_group": "F-43m", "property": "Bader charges", "method": {"name": "r²SCAN, with Bader's analysis of the density", "program": "our DFT code", "known_error": "In our tests on over 100 crystals, our DFT code's and VASP's mean charges of an element differed by 0.01 e in the median, and by about 0.3 e at most, in perchlorates, where our DFT code's match a calculation with all the electrons."}, "notes": ["Sites are numbered by element in the order of the structure's list, and are given only where an element's atoms differ by 0.05 e or more.", "A Bader charge is not an oxidation state: in a salt it's usually smaller, and in an alloy it also counts how the atoms share the space.", "Our own script averages the atoms' charges, and gives any maximum of the density on a bond between two like atoms of a non-metal or metalloid to those atoms.", "Electrons between the atoms, as in an electride, count as an atom's unless the density has a maximum there.", "The values leave out spin–orbit coupling."], "structure": {"cell": {"a": 9.874}, "sites": [["Cu", "16e", 0.3813, 0.3813, 0.3813], ["Cu", "16e", 0.8522, 0.8522, 0.8522], ["Te", "4a", 0, 0, 0], ["S", "4c", 0.25, 0.25, 0.25], ["S", "16e", 0.6203, 0.6203, 0.6203]], "relaxed_in": "r²SCAN", "starting_structure": "a calculated one from the Alexandria database"}, "values": {"mean_charges_e": {"Cu": 0.56, "Te": -0.33, "S": -0.82}, "charges_of_unlike_sites_e": {"Cu1": 0.61, "Cu2": 0.5}, "mean_basin_volumes_Å3": {"Cu": 13.3, "Te": 33.2, "S": 20.2}}, "ground_state": {"method": "r²SCAN", "program": "our DFT code", "energy_above_hull_meV_per_atom": 73, "magnetic_order": "none"}, "run_times": {"this_property": ["Our DFT code, r²SCAN single point with Bader charges (14 atoms, 7×7×7 k-mesh): 50 s on 4 vCPUs (Intel Xeon)."]}}